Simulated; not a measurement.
{"formula": "K3TeO3F3", "space_group": "R3", "property": "band gap", "method": {"name": "HSE06, without phonons or spin–orbit coupling, but for the values that name the coupling", "program": "dft", "known_error": "In our tests on crystals other than halides to which it gave 4 to 6 eV, HSE06 missed 14 measured band gaps by 0.4 eV on average, nearly always too narrow, and 28 edges of absorption by as much, either way."}, "notes": ["The change that spin–orbit coupling makes to the gap is from HSE06 made self-consistent with it.", "Coordinates of k are in the reciprocal axes of the conventional cell."], "values": {"band_gap_eV": 4.73, "gap_type": "indirect, but nearly direct", "valence_top_at": "zone-boundary point k = (0.5, 0, 0.5)", "conduction_bottom_at": "Γ", "least_direct_gap_eV": 4.74, "least_direct_gap_at": "Γ", "band_gap_with_spin_orbit_eV": 4.73, "least_direct_gap_with_spin_orbit_eV": 4.75}, "structure": {"cell": {"a": 6.275, "c": 15.054}, "sites": [["K", "3a", 0, 0, 0], ["K", "3a", 0, 0, 0.2341], ["K", "3a", 0, 0, 0.4956], ["Te", "3a", 0, 0, 0.7473], ["O", "9b", 0.0407, 0.4463, 0.4658], ["F", "9b", 0.1373, 0.7273, 0.3207]], "relaxed_in": "r²SCAN", "starting_structure": "a calculated one from the Open Quantum Materials Database"}, "ground_state": {"method": "r²SCAN", "program": "dft", "energy_above_hull_meV_per_atom": 0, "band_gap_eV": 3.55, "band_gap_with_spin_orbit_eV": 3.55, "magnetic_order": "none"}, "run_times": {"this_property": ["HSE06 single point with band energies, 2 runs (10 atoms, 3×3×3 k-mesh): 20 s (bands at 4 k-points) and 23 s (bands at 2 k-points) on 16 vCPUs (Intel Xeon).", "HSE06+SOC single point with band energies (10 atoms, 3×3×3 k-mesh, bands at 2 k-points): 2.3 min on 16 vCPUs (Intel Xeon).", "Together these used 48 vCPU-minutes."]}}